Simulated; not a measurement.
{"formula": "Na2MnVSe4", "space_group": "P2/m", "property": "magnetic ground state among collinear orders", "method": {"name": "r²SCAN", "program": "dft", "known_error": "On metals of V to Ni other than oxides and halides in our tests, it told rightly whether a magnet has a net moment or is an antiferromagnet in 82 of 96, made strong magnets' net moments 14% too large on average, and gave moments to 13 of 22 that have no magnetic order. Its competing phases and elements may have used any of our builds. Put on one zero, their energies agreed within 0.13 meV per atom in nine of ten, but about one magnetic run in fifty ended in another state."}, "notes": ["The moments are spins alone, and a site's is that within a sphere whose radius is about 0.4 of its atom's shortest bond.", "A label such as Se1 counts that element's sites, in the structure's order.", "The polarisation is averaged over about 0.1 eV.", "Without a U, r²SCAN can turn an insulating sulfide or selenide with moments into a metal, as r²SCAN did GaV₄S₈ in our tests, though most such metals had no gap in HSE06 either.", "r²SCAN can give a metal moments that are too large, or that the real one lacks, and can choose the wrong order."], "caution": "Some of these results are doubtful; see the notes after them.", "values": {"magnetic_order": "ferromagnetic", "kind_of_order_is_decided_in_this_method": true, "net_moment_μB_per_formula_unit": 6.0, "magnetisation_T": 0.41, "site_moments_μB": {"Mn": 3.99, "V": 1.95, "Se1": -0.1, "Se2": -0.08}, "spin_polarisation_at_fermi_level_percent": 100, "whole_band_gap_of_the_insulating_spin_eV": 1.69, "list_of_orders": [{"order": "parallel spins", "energy_meV_per_magnetic_atom": 0}, {"order": "spins opposed in none of the Mn–V pairs at 3.80 Å, none of the V–V pairs at 3.80 Å and half of the Mn–V pairs at 7.11 Å", "energy_meV_per_magnetic_atom": 6.5}, {"order": "spins opposed in none of the Mn–V pairs at 3.80 Å, none of the V–V pairs at 3.80 Å and all of the Mn–V pairs at 7.11 Å", "energy_meV_per_magnetic_atom": 11.7}, {"order": "Mn opposed to V (spins opposed in all of the Mn–V pairs at 3.80 Å, none of the V–V pairs at 3.80 Å and all of the Mn–V pairs at 7.11 Å)", "energy_meV_per_magnetic_atom": 79}]}, "structure": {"cell": {"a": 6.582, "b": 3.802, "c": 7.128, "beta": 108.28}, "sites": [["Na", "1a", 0, 0, 0], ["Na", "1e", 0.5, 0.5, 0], ["Mn", "1f", 0, 0.5, 0.5], ["V", "1g", 0.5, 0, 0.5], ["Se", "2m", 0.2361, 0, 0.7034], ["Se", "2n", 0.2703, 0.5, 0.2924]], "relaxed_in": "r²SCAN", "starting_structure": "a calculated one from the Alexandria database"}, "ground_state": {"method": "r²SCAN", "program": "dft", "energy_above_hull_meV_per_atom": 0}, "notes_on_the_results": {"notes": ["By their coarse meshes of k-points, the list's energies can be several meV off.", "This is the lowest state found from 13 collinear starts. The list's distances and energies, per Mn or V atom, are from rougher runs with fewer k-points, on the structure relaxed from parallel spins. With the full k-points, and relaxed only where that promised a gain, the best other state of short period (spins opposed in none of the Mn–V pairs at 3.80 Å, none of V–V at 3.80 Å and all of Mn–V at 7.11 Å) lies 11.7 meV per Mn or V atom higher. An order that turns over less often, as with two layers up and two down, or unevenly, as with one spin in four, lies closer to parallel spins, at +6.0 meV per Mn or V atom with the full k-points, but isn't counted as the best other state. The list leaves out further states, from +52 up.", "It is a half-metal, with its gap in the minority spin."]}}